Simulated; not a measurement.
{"subject": "a clean grain boundary", "material": "Rh (fcc)", "boundary": "Σ37 (743)[-111] symmetric tilt boundary", "method": "Plane-wave PAW DFT in our DFT code, at 0 K, without vibrations or spin–orbit coupling. The cell is a periodic bicrystal of 108 atoms, with two equivalent boundaries about 12 Å apart. r²SCAN relaxed its atoms (to 0.01 eV/Å, from a shaken start in place of the program's test for saddles) and its third vector, with the other two held at r²SCAN's bulk lattice. The boundary's energy is the bicrystal's excess over the perfect crystal, on the same k-points in the plane. The work of separation is the energy to part one boundary into two faces in the same repeat, so it has no plastic work and no larger reconstruction. The faces are as the cut leaves them, and may keep part of the boundary. r²SCAN relaxed the faces on a coarser mesh, and their energy is on the bicrystal's. The values in PBEsol and RPBE are single points on r²SCAN's structures, scaled evenly to each method's own bulk volume. The bicrystal's mesh has 56 k-points, a Gaussian smearing of 0.15 eV is extrapolated to none, and the smooth cutoff's middle is 450 eV in r²SCAN, 450 eV in PBEsol and 450 eV in RPBE. The search for lower electronic states was on for these energies.", "search": "Potentials only proposed the structures. 672 trials, many with annealing, varied the grains' slide and the boundary's number of atoms, in repeats of up to 2 coincidence cells. Most ran on the learned potential NEP89, and the learned potential PET-MAD ranked the best. The first two searches, which were independent, ended on the same energy. r²SCAN relaxed 4 candidates, and this is the lowest that ended soundly, or the simplest within 0.003 J/m² plus 0.7% of it. The cut is the weakest that the potential found among 116 flat and wavy ones, with the two weakest compared in r²SCAN.", "lab_check": "This sort missed its lab check, of clean boundaries in metals. The median of three of our higher-energy boundaries stood for a polycrystal. The energies were measured hot, and ours are at 0 K. Works of separation are unchecked.", "our_tests": "These are of samples from all our crystals. Of 62 boundaries searched again, about three times as long and from other seeds, 4 fell by 3 to 5% in energy and no other by over 1%. In 30, grains 1.7 times as thick changed the energy by 1.3% on average (at most 6.5%), and the excess volume by 0.03 Å (10% of its mean). Relaxing 13 again, with no symmetry and the program's own tolerances and test for saddles, left 12 within 0.5%, while one grain of the other transformed. On six, VASP's r²SCAN was within 3% of our DFT code's in the work of separation, and in the energy within 4%, or 0.003 J/m² for a twin of 0.02.", "geometry": {"relation": "The upper grain is the lower one turned by 180° about the boundary's normal.", "disorientation_deg": 50.6, "lower_grain's_directions": {"x": "[-111]", "y": "[1 -10 11]"}, "r²SCAN_lattice_constants_A": [3.801, 3.801, 3.801], "in_series": ["symmetric tilt about [-111], at 50.6° (the tilt angle, which is 0° on (110))"]}, "boundary_energy_J_m2": {"r²SCAN": 1.375, "PBEsol": 1.536, "RPBE": 1.248}, "work_of_separation_J_m2": {"r²SCAN": 3.94, "PBEsol": 4.23, "RPBE": 3.06}, "agreement": "The methods agree on the sign of the boundary's energy, and span 21% of r²SCAN's value. The methods agree on the sign of the work of separation, and span 30% of r²SCAN's value.", "r²SCAN_form": {"about": "A bond joins atoms within 3.24 Å. An atom is disturbed if its nearest shells, of twelve or more atoms, lie, as a root mean square, over a tenth of the shortest bond from their places in either grain. A hole's radius is the distance from its middle to the nearest nucleus. Counts are for one boundary.", "excess_volume_A3_per_A2": 0.26, "repeat_in_coincidence_cells": 1, "repeat's_area_A2": 62.1, "the_boundary's_plane_is": "a glide plane", "disturbed_atoms_per_nm2": 35.4, "net_bonds_missing_per_nm2": 22.5, "bonds_cut_in_separation_per_nm2": 35.4, "shortest_distances_A": {"bicrystal": {"Rh–Rh": 2.48}, "bulk": {"Rh–Rh": 2.69}}, "roomiest_hole's_radius_A": {"bicrystal": 2.2, "bulk": 1.9}}, "r²SCAN_sites": {"about": "The 11 most disturbed of the boundary's unlike sites, and then the bulk's.", "columns": ["element", "height_over_the_boundary_A", "in_each_repeat", "bonds", "shortest_bond_A", "mean_bond_A", "voronoi_volume_A3", "bader_charge_e"], "rows": [["Rh", 0.49, 2, 9, 2.48, 2.56, 13.6, -0.01], ["Rh", 0.53, 2, 10, 2.57, 2.64, 14.4, 0.0], ["Rh", 0.57, 2, 10, 2.55, 2.69, 15.2, 0.01], ["Rh", 0.86, 2, 11, 2.48, 2.75, 15.2, 0.02], ["Rh", 1.3, 2, 11, 2.52, 2.65, 13.6, -0.02], ["Rh", 1.36, 2, 11, 2.59, 2.66, 14.0, -0.01], ["Rh", 1.41, 2, 11, 2.63, 2.71, 14.9, -0.02], ["Rh", 2.09, 2, 11, 2.65, 2.72, 15.2, 0.01], ["Rh", 1.97, 2, 11, 2.66, 2.7, 14.8, 0.0], ["Rh", 1.86, 2, 12, 2.57, 2.73, 14.3, -0.01], ["Rh", 2.47, 2, 11, 2.54, 2.66, 14.1, 0.01], ["Rh", "bulk", null, 12, 2.69, 2.69, 13.7, 0.0]]}, "r²SCAN_other_forms": [{"repeat_in_coincidence_cells": 2, "boundary_energy_J_m2": 1.446, "excess_volume_A3_per_A2": 0.28}, {"repeat_in_coincidence_cells": 1, "boundary_energy_J_m2": 1.468, "excess_volume_A3_per_A2": 0.3}], "r²SCAN_structure": {"about": "The relaxed bicrystal, in Cartesian Å. One boundary lies at z = 12.19, and the other at about 0.", "cell": [[6.583, 0.0, 0.0], [-2.194, 9.438, 0.0], [0.0, 0.0, 24.381]], "atoms": ["Rh 1.56 0.17 0.49", "Rh -0.60 6.98 0.53", "Rh -0.59 4.31 0.57", "Rh -0.41 1.78 0.86", "Rh 3.88 8.32 1.30", "Rh 3.84 5.65 1.36", "Rh 3.80 2.97 1.41", "Rh 3.81 0.33 1.86", "Rh 1.63 7.05 1.97", "Rh 1.62 4.38 2.09", "Rh 1.66 1.76 2.47", "Rh -0.53 8.46 2.75", "Rh -0.55 5.78 2.87", "Rh -0.57 3.14 3.07", "Rh 6.03 0.48 3.37", "Rh 3.84 7.18 3.62", "Rh 3.82 4.52 3.75", "Rh 3.84 1.88 3.99", "Rh 1.66 8.59 4.23", "Rh 1.64 5.91 4.41", "Rh 1.64 3.27 4.62", "Rh 1.65 0.58 4.90", "Rh -0.54 7.30 5.14", "Rh -0.55 4.64 5.32", "Rh 6.04 2.00 5.55", "Rh 3.84 8.74 5.78", "Rh 3.85 6.04 6.01", "Rh 3.83 3.39 6.18", "Rh 3.84 0.70 6.41", "Rh 1.64 7.44 6.64", "Rh 1.65 4.79 6.87", "Rh 1.64 2.14 7.05", "Rh -0.56 8.86 7.29", "Rh -0.54 6.17 7.57", "Rh -0.54 3.53 7.78", "Rh 6.02 0.84 7.96", "Rh 3.84 7.56 8.20", "Rh 3.86 4.92 8.44", "Rh 3.84 2.25 8.57", "Rh 1.65 8.96 8.82", "Rh 1.67 6.29 9.12", "Rh 1.65 3.66 9.32", "Rh 1.63 0.98 9.44", "Rh -0.56 7.68 9.72", "Rh -0.52 5.05 10.10", "Rh -0.53 2.38 10.22", "Rh 3.87 9.11 10.34", "Rh 3.88 6.47 10.78", "Rh 3.84 3.79 10.83", "Rh 3.80 1.11 10.89", "Rh 1.51 7.65 11.33", "Rh 1.68 5.13 11.62", "Rh 1.70 2.46 11.66", "Rh -0.47 9.27 11.70", "Rh 2.82 9.27 12.68", "Rh 4.99 2.46 12.72", "Rh 4.98 5.13 12.76", "Rh 4.80 7.65 13.05", "Rh 0.51 1.11 13.49", "Rh 0.54 3.79 13.56", "Rh 0.59 6.47 13.60", "Rh 0.58 9.11 14.05", "Rh 2.76 2.38 14.16", "Rh 2.77 5.05 14.28", "Rh 2.73 7.68 14.66", "Rh 4.92 0.98 14.94", "Rh 4.94 3.66 15.06", "Rh 4.96 6.29 15.26", "Rh -1.64 8.96 15.56", "Rh 0.55 2.25 15.81", "Rh 0.57 4.92 15.94", "Rh 0.55 7.56 16.18", "Rh 2.73 0.84 16.42", "Rh 2.75 3.53 16.60", "Rh 2.75 6.17 16.82", "Rh 2.74 8.86 17.09", "Rh 4.93 2.14 17.33", "Rh 4.94 4.79 17.51", "Rh -1.65 7.44 17.74", "Rh 0.55 0.70 17.98", "Rh 0.54 3.39 18.20", "Rh 0.56 6.04 18.37", "Rh 0.55 8.74 18.60", "Rh 2.75 2.00 18.83", "Rh 2.74 4.64 19.06", "Rh 2.75 7.30 19.24", "Rh 4.94 0.58 19.48", "Rh 4.93 3.27 19.76", "Rh 4.93 5.91 19.97", "Rh -1.63 8.59 20.15", "Rh 0.55 1.88 20.39", "Rh 0.53 4.52 20.63", "Rh 0.55 7.18 20.76", "Rh 2.74 0.48 21.01", "Rh 2.72 3.14 21.31", "Rh 2.74 5.78 21.51", "Rh 2.76 8.46 21.63", "Rh 4.95 1.76 21.91", "Rh 4.91 4.38 22.29", "Rh 4.92 7.05 22.41", "Rh 0.52 0.33 22.53", "Rh 0.50 2.97 22.97", "Rh 0.55 5.65 23.02", "Rh 0.59 8.32 23.08", "Rh 2.88 1.78 23.52", "Rh 2.70 4.31 23.81", "Rh 2.69 6.98 23.85", "Rh 4.86 0.17 23.89"]}, "run_times": ["search for the boundary's low forms, on the learned potential NEP89 (in LAMMPS) and the learned potential PET-MAD, 2 runs: 538 to 664 s each on 16 vCPUs (AMD EPYC).", "r²SCAN relaxation of the bulk, in our DFT code (1 atoms): 15 s on 16 vCPUs (AMD EPYC).", "r²SCAN relaxation of one form of the boundary, with single points of it and of the perfect crystal, in our DFT code, 3 runs (108 atoms): 568 to 772 s each on 16 vCPUs (AMD EPYC, Intel Xeon).", "r²SCAN relaxation of one form of the boundary, with single points of it and of the perfect crystal, in our DFT code (214 atoms): 803 s on 32 vCPUs (AMD EPYC).", "r²SCAN single points of the bicrystal and the perfect crystal, in our DFT code, 3 runs (108 to 214 atoms): 1,096 to 1,774 s each on 32 vCPUs (AMD EPYC).", "search for the weakest cut, on the learned potential PET-MAD (108 atoms): 125 s on 16 vCPUs (AMD EPYC).", "r²SCAN relaxation and single point of the cleaved cell, in our DFT code, 2 runs (108 atoms): 3,633 to 4,237 s each on 32 vCPUs (AMD EPYC).", "PBEsol relaxation of the bulk, in our DFT code (1 atoms): 12 s on 16 vCPUs (AMD EPYC).", "PBEsol single points of the bicrystal and the perfect crystal, in our DFT code (108 atoms): 1,780 s on 16 vCPUs (Intel Xeon).", "PBEsol single point of the cleaved cell, in our DFT code (108 atoms): 453 s on 32 vCPUs (AMD EPYC).", "RPBE relaxation of the bulk, in our DFT code (1 atoms): 13 s on 16 vCPUs (AMD EPYC).", "RPBE single points of the bicrystal and the perfect crystal, in our DFT code (108 atoms): 1,796 s on 16 vCPUs (Intel Xeon).", "RPBE single point of the cleaved cell, in our DFT code (108 atoms): 559 s on 32 vCPUs (AMD EPYC)."]}